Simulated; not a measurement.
{"material": "amorphous Ta₂O₅", "defect": "I in place of O", "method": "These results are calculated by density functional theory, in the hybrid HSE06 unless a key names another functional. The film is modelled by 6 periodic cells, with no surface, which were chosen from 8 for a low energy and a wide gap. First the learned potential PET-MAD-S 1.6 quenched them from the melt at about 70 K/ps, with springs to keep hot anions from pairing. r²SCAN then aged each by keeping whichever of over 100 local disturbances lowered it, and r²SCAN+rVV10 relaxed it to zero stress. Plain r²SCAN then relaxed its atoms once more. Each site is a random O atom of a cell. The film only relaxes about the defect, and isn't melted or annealed with it, so an impurity that was there during growth may be bonded otherwise. Our plane-wave PAW DFT code relaxed each charge at fixed volume and spin, first in r²SCAN (500 eV) from distorted starts and from the neighbouring charges' structures, and then in HSE06 (450 eV) from the best of those, at Γ. Spin–orbit coupling and zero-point motion are left out. Charged cells have Kumagai and Oba's correction, and vertical levels that of Gake et al., both in our own code, with the film's dielectric constants from perturbation theory in r²SCAN, at Γ in one to three of its cells.", "known_error": "In our tests, mostly on vacancies, H and main-group guests in oxides and nitrides, a site's thermodynamic level in HSE06 moved by 0.05 eV in VASP at the same structures (root mean square), by 0.2 in a cell four times as large, and by 0.2 with 60% more starts, which moved a mean of six sites by 0.1. Most hardly moved, and a few by 1 eV or more. Those starts moved HSE06's vertical levels by 0.4 eV, and formation energies in both HSE06 and r²SCAN by 0.2, apart from two sites in Si₃N₄. Where we compared them, HSE06's gaps of such cells lay from about 1.5 eV under measured ones (SiO₂ and AlN) to about 1 over (Nb₂O₅), so whether a level near an edge is in a real film's gap isn't settled.", "check_against_measurements": "In HSE06, eleven vertical levels in amorphous oxides were 0.9 eV from measured absorption, photoemission and detrapping energies (root mean square), which misses our bar of 0.6, though an absorption also has the attraction that these leave out. The error in a change was 1.2 eV, against 2.1 for predicting none. HSE06's thermodynamic levels in two silicate glasses failed against redox potentials in melts: under 80% of pairs were in order, and changes were worse than predicting none. A melt compensates each charge and these cells don't, and the errors follow the defect's charge, by about 1 eV for each unit.", "definitions": "A level is the Fermi level at which two relaxed charges are equal in energy, whatever barrier lies between them. A vertical level keeps the atoms of its first charge, and has no attraction between electron and hole. Each method's edges are its own highest filled and lowest empty levels of the same cell with nothing added. They can be tail states, and they and the film's own traps can lie on the miscoordinated atoms that a fast quench leaves. U is the level at which a charge gains an electron less that at which it loses one. It is given only at sites where every carrier is on or beside the defect, so its mean needn't be the difference of the mean levels. A carrier counts as spread if under about half of it lies in a sphere of 15 atoms' volume. So small a cell can't hold a shallow, hydrogen-like state. A state with no unpaired electron is spin-restricted. Each method has its own state of each charge, which is the lowest that it found, except that one with a spread carrier has to be 0.7 eV lower to count, and one with a carrier trapped elsewhere 0.5 eV. Charges that weren't tried can be lower, as the film itself can trap further carriers. A bond is any contact within 0.45 Å of the covalent radii's sum that no third atom bridges at over 80°. Formation energies have the Fermi level at the method's own valence edge, and exchange atoms with solid I₂ and O₂ molecules. They leave out what the glass itself gained, where undoing the defect shows a gain. An atom's spin or share is that in its Voronoi cell.", "charges_tried": ["+1", "0", "−1"], "site": "4 of 6", "place_angstrom": [4.39, 12.11, 4.33], "bonds_of_the_O_that_was_there_in_r2scan": "Ta at 1.94, Ta at 2.08, Ta at 2.09 Å", "the_host_cells_atoms_by_number_of_bonds_in_r2scan": {"O": {"2": 60, "3": 15}, "Ta": {"4": 1, "5": 14, "6": 14, "7": 1}}, "structure_before_relaxing_made_from_the_r2scan_host": {"lattice_angstrom": [[11.385, -0.149, 0.019], [-0.15, 11.592, -0.033], [0.018, -0.032, 11.585]], "positions_angstrom": {"O1": [10.08, 2.67, 7.03], "O2": [6.6, 0.81, 3.03], "O3": [1.36, 6.99, 7.25], "O4": [3.78, 0.42, 7.86], "O5": [0.48, 7.33, 9.8], "O6": [8.26, 4.22, 11.68], "O7": [0.49, 2.14, 9.58], "O8": [6.89, 9.37, 9.47], "O9": [7.6, 3.61, 7.08], "O10": [2.51, 10.36, 0.51], "O11": [4.69, 9.65, 7.81], "O12": [7.02, 8.35, 1.96], "O13": [11.04, 9.82, 5.12], "O14": [7.84, -1.3, 3.63], "O15": [6.18, 9.3, 5.57], "O16": [6.3, 3.47, 1.63], "O17": [3.3, 6.65, 11.03], "O18": [7.62, 5.57, 5.23], "O19": [2.9, 8.93, 9.8], "O20": [3.16, 3.26, 3.51], "O21": [10.96, 4.2, 2.57], "O22": [5.86, 11.61, 6.14], "O23": [5.0, 9.76, 3.15], "O24": [5.49, 5.91, 6.39], "O25": [0.71, 3.21, 4.6], "O26": [2.99, 5.38, 8.45], "O27": [10.39, 6.23, 0.28], "O28": [1.05, 8.03, 0.74], "O29": [7.23, 1.32, 10.94], "O30": [9.91, 0.61, 10.91], "O31": [1.83, 5.92, 3.08], "O32": [3.13, 7.97, 2.15], "O33": [2.7, 1.44, 5.53], "O34": [10.83, 11.57, 8.2], "O35": [8.93, 3.02, 9.53], "O36": [5.44, 6.15, 1.56], "O37": [9.92, 4.56, 5.12], "O38": [10.57, 9.06, 7.38], "O39": [4.81, 8.71, 12.05], "O40": [4.74, -0.13, -0.85], "O41": [8.76, 2.34, 4.22], "O42": [1.4, 4.73, 10.34], "O43": [5.26, 4.44, 10.68], "O44": [5.44, 7.28, 4.06], "O45": [7.19, 8.03, 7.38], "O46": [10.53, 6.99, 5.65], "O47": [8.61, 5.39, 2.57], "O48": [8.7, 2.24, 1.59], "O49": [7.46, 10.57, 0.38], "O50": [10.63, 3.26, 0.09], "O51": [1.69, 3.47, 1.33], "O52": [5.51, 6.9, 9.08], "O53": [4.97, 2.94, 6.67], "O54": [10.93, 4.89, 8.23], "O55": [8.29, 5.77, 8.56], "O56": [1.56, 8.15, 4.63], "O57": [6.59, 11.63, 8.61], "O58": [1.82, 9.71, 7.11], "O59": [1.99, 11.42, 9.68], "O60": [3.05, 2.33, 10.8], "O61": [9.18, 7.98, 10.01], "O62": [1.12, 0.97, 0.16], "O63": [9.67, 8.7, 1.1], "O64": [7.14, 6.5, 11.04], "O65": [0.72, 9.73, 2.76], "O66": [3.63, 1.03, 1.75], "O67": [6.24, 3.42, 4.28], "O68": [1.26, 0.86, 3.19], "O69": [10.63, 0.6, 5.22], "O70": [8.32, 10.63, 6.8], "O71": [10.82, 6.96, 3.08], "O72": [11.19, 9.85, 10.6], "O73": [8.25, 7.74, 4.51], "O74": [9.77, 11.05, 2.4], "Ta75": [10.14, 10.75, 6.67], "Ta76": [4.39, 1.2, 6.33], "Ta77": [9.17, 4.08, 8.09], "Ta78": [6.02, 10.81, 4.24], "Ta79": [3.07, 0.58, 0.01], "Ta80": [1.41, 4.15, 3.03], "Ta81": [7.3, 2.46, 2.95], "Ta82": [11.18, 10.98, 3.55], "Ta83": [1.27, 3.03, 11.06], "Ta84": [6.26, 4.25, 5.96], "Ta85": [4.24, 5.78, 9.75], "Ta86": [8.92, 2.14, 11.29], "Ta87": [6.42, 4.98, 0.48], "Ta88": [9.8, 4.78, 1.17], "Ta89": [3.02, 1.44, 3.56], "Ta90": [6.43, 11.18, 10.41], "Ta91": [1.08, 5.91, 8.8], "Ta92": [5.16, 7.96, 2.25], "Ta93": [10.33, 2.7, 5.2], "Ta94": [8.29, 9.75, 1.81], "Ta95": [1.19, 7.81, 2.8], "Ta96": [0.49, 8.29, 6.22], "Ta97": [10.72, 8.1, 11.14], "Ta98": [2.96, 10.22, 8.42], "Ta99": [6.54, 9.98, 7.49], "Ta100": [7.51, 7.32, 9.38], "Ta101": [2.94, 8.55, 11.71], "Ta102": [0.22, 0.26, 10.04], "Ta103": [6.63, 7.31, 5.51], "Ta104": [9.4, 6.22, 4.26], "I105": [4.39, 12.11, 4.33]}}, "gap_in_hse06_ev": 5.05, "gap_in_r2scan_ev": 3.94, "levels": [{"charges": "+1/0", "above_valence_edge_in_hse06_ev": 4.29, "below_conduction_edge_in_hse06_ev": 0.76, "above_valence_edge_in_r2scan_ev": 3.48, "notes_on_hse06": ["Here the spin changes on the atoms beside the I, and hardly on the I itself."]}, {"charges": "0/−1", "above_valence_edge_in_hse06_ev": 4.32, "below_conduction_edge_in_hse06_ev": 0.73, "above_valence_edge_in_r2scan_ev": 3.54, "notes_on_hse06": ["Here the spin changes on the atoms beside the I, and hardly on the I itself."]}], "vertical_levels": [{"from_charge": "0", "to_charge": "+1", "above_valence_edge_in_hse06_ev": 3.25, "below_conduction_edge_in_hse06_ev": 1.8}, {"from_charge": "−1", "to_charge": "0", "above_valence_edge_in_hse06_ev": 3.45, "below_conduction_edge_in_hse06_ev": 1.6}], "u_by_charge_in_hse06_ev": {"0": 0.03}, "states_in_hse06": [{"charge": "+1", "unpaired_electrons": 0, "lowest_of_the_charges_tried_at_fermi_levels": "below 4.29 eV", "formation_energy_in_r2scan_ev": 1.5, "correction_included_in_hse06_ev": 0.26, "bonds_of_the_added_I": "Ta at 2.85, Ta at 2.94 Å", "unpaired_electrons_tried_in_either_method": [0], "starts": {"HSE06": 1, "r²SCAN": 7}, "largest_force_ev_per_angstrom": 0.023, "relaxed_positions_of_atoms_that_moved_over_0.15_angstrom": {"O2": [5.8, 1.01, 3.39], "O4": [3.56, 0.52, 7.89], "O6": [8.28, 4.08, 11.85], "O8": [6.93, 9.63, 9.34], "O9": [7.8, 3.67, 6.99], "O12": [7.14, 8.46, 1.92], "O14": [7.82, -0.94, 3.46], "O16": [6.27, 3.57, 1.81], "O22": [5.99, 11.7, 6.0], "O23": [5.19, 9.87, 2.81], "O29": [7.25, 1.38, 10.64], "O33": [4.04, 1.64, 5.39], "O37": [9.81, 4.51, 5.0], "O38": [10.41, 9.02, 7.31], "O41": [8.61, 2.29, 4.12], "O48": [8.22, 1.8, 1.57], "O50": [10.56, 3.17, 0.24], "O53": [5.29, 3.12, 7.27], "O56": [1.43, 8.0, 4.66], "O57": [6.12, 11.82, 8.42], "O58": [1.64, 9.57, 7.32], "O64": [7.26, 6.39, 10.98], "O67": [6.18, 3.46, 4.46], "O68": [1.47, 0.9, 3.38], "O70": [8.3, 10.77, 6.92], "O74": [9.91, 11.0, 2.45], "Ta76": [4.92, 1.3, 6.97], "Ta81": [7.05, 2.39, 3.04], "Ta84": [6.31, 4.32, 6.08], "Ta89": [3.29, 1.36, 3.57], "Ta90": [6.38, 11.29, 10.3], "Ta94": [8.32, 9.88, 1.69], "I105": [3.17, 10.4, 4.8]}}, {"charge": "0", "unpaired_electrons": 1, "carriers": "on or beside the defect", "lowest_of_the_charges_tried_at_fermi_levels": "above 4.29 eV and below 4.32 eV", "formation_energy_in_r2scan_ev": 4.97, "bonds_of_the_added_I": "Ta at 2.80, Ta at 2.84 Å", "atoms_with_most_spin": [{"atom": "Ta89", "spin": 0.33, "from_the_added_atom_angstrom": 2.8, "bonds": "O at 1.89, O at 1.92, O at 1.95, O at 1.98, O at 2.58, I at 2.80 Å"}, {"atom": "Ta78", "spin": 0.3, "from_the_added_atom_angstrom": 2.8, "bonds": "O at 1.85, O at 1.89, O at 2.01, O at 2.05, O at 2.06, I at 2.84 Å"}], "unpaired_electrons_tried_in_either_method": [1], "starts": {"HSE06": 1, "r²SCAN": 9}, "largest_force_ev_per_angstrom": 0.016, "relaxed_positions_of_atoms_that_moved_over_0.15_angstrom": {"O2": [5.91, 1.1, 3.31], "O4": [3.56, 0.54, 7.89], "O6": [8.3, 4.13, 11.82], "O8": [6.95, 9.67, 9.3], "O9": [7.78, 3.68, 6.99], "O12": [7.11, 8.47, 1.88], "O14": [7.7, -0.89, 3.37], "O15": [6.27, 9.4, 5.47], "O16": [6.26, 3.59, 1.72], "O20": [3.11, 3.11, 3.55], "O22": [5.96, 11.71, 5.99], "O23": [5.11, 9.87, 2.73], "O29": [7.27, 1.41, 10.62], "O33": [4.06, 1.62, 5.4], "O36": [5.58, 6.21, 1.49], "O38": [10.38, 9.04, 7.31], "O39": [4.79, 8.61, 11.92], "O44": [5.46, 7.42, 3.98], "O48": [8.29, 1.88, 1.54], "O49": [7.39, 10.71, 0.28], "O53": [5.27, 3.17, 7.25], "O56": [1.41, 7.96, 4.67], "O57": [6.12, 11.86, 8.38], "O58": [1.62, 9.6, 7.34], "O64": [7.25, 6.41, 10.92], "O67": [6.22, 3.55, 4.43], "O68": [1.47, 0.84, 3.35], "O70": [8.31, 10.81, 6.91], "Ta76": [4.94, 1.32, 6.99], "Ta78": [5.83, 10.86, 4.11], "Ta81": [7.11, 2.49, 3.01], "Ta82": [11.34, 10.97, 3.59], "Ta84": [6.31, 4.37, 6.07], "Ta89": [3.36, 1.24, 3.59], "Ta90": [6.4, 11.31, 10.27], "Ta92": [5.23, 8.04, 2.12], "Ta94": [8.27, 9.94, 1.72], "Ta99": [6.5, 10.09, 7.35], "Ta100": [7.58, 7.29, 9.24], "I105": [3.14, 10.34, 4.85]}}, {"charge": "−1", "unpaired_electrons": 0, "carriers": "on or beside the defect", "lowest_of_the_charges_tried_at_fermi_levels": "above 4.32 eV", "formation_energy_in_r2scan_ev": 8.51, "correction_included_in_hse06_ev": -0.16, "bonds_of_the_added_I": "Ta at 2.76, Ta at 2.77 Å", "other_minima": [{"uncorrected_energy_over_this_in_hse06_ev": 0.16, "unpaired_electrons": 0}, {"uncorrected_energy_over_this_in_hse06_ev": 0.54, "unpaired_electrons": 2, "carriers": "some trapped elsewhere in the film"}], "unpaired_electrons_tried_in_either_method": [0, 2], "starts": {"HSE06": 3, "r²SCAN": 17}, "largest_force_ev_per_angstrom": 0.042, "relaxed_positions_of_atoms_that_moved_over_0.15_angstrom": {"O2": [5.86, 1.2, 3.29], "O4": [3.57, 0.54, 7.91], "O6": [8.32, 4.15, 11.83], "O8": [6.96, 9.69, 9.28], "O9": [7.77, 3.69, 6.99], "O12": [7.11, 8.51, 1.89], "O13": [11.19, 9.87, 5.22], "O14": [7.6, -0.76, 3.28], "O15": [6.23, 9.41, 5.46], "O16": [6.26, 3.61, 1.7], "O18": [7.66, 5.72, 5.34], "O20": [3.16, 3.07, 3.52], "O22": [5.94, 11.73, 5.99], "O23": [5.05, 9.86, 2.71], "O24": [5.49, 6.07, 6.32], "O29": [7.26, 1.42, 10.6], "O33": [4.04, 1.64, 5.44], "O36": [5.6, 6.22, 1.46], "O38": [10.37, 9.04, 7.31], "O39": [4.78, 8.6, 11.9], "O44": [5.47, 7.4, 3.95], "O48": [8.29, 1.91, 1.53], "O49": [7.38, 10.73, 0.26], "O53": [5.27, 3.2, 7.26], "O56": [1.4, 7.92, 4.68], "O57": [6.13, 11.88, 8.37], "O58": [1.61, 9.59, 7.37], "O64": [7.25, 6.42, 10.89], "O65": [0.74, 9.57, 2.82], "O66": [3.73, 0.92, 1.69], "O67": [6.24, 3.61, 4.43], "O68": [1.49, 0.79, 3.32], "O70": [8.31, 10.82, 6.88], "O71": [10.82, 6.81, 3.05], "O74": [9.9, 11.0, 2.48], "Ta76": [4.94, 1.35, 7.02], "Ta78": [5.68, 10.95, 4.09], "Ta80": [1.56, 3.97, 3.09], "Ta81": [7.11, 2.53, 3.0], "Ta82": [11.38, 10.96, 3.58], "Ta84": [6.31, 4.4, 6.07], "Ta89": [3.47, 1.13, 3.61], "Ta90": [6.4, 11.32, 10.26], "Ta92": [5.25, 8.06, 2.11], "Ta94": [8.25, 10.01, 1.75], "Ta95": [1.23, 7.66, 2.82], "Ta99": [6.49, 10.11, 7.32], "Ta100": [7.59, 7.31, 9.22], "Ta103": [6.63, 7.44, 5.41], "I105": [3.12, 10.31, 4.9]}}]}